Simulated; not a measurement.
{"formula": "Fe3Co8Ga5", "space_group": "R-3m", "property": "altermagnetism and spin splitting", "method": {"name": "r²SCAN", "program": "dft", "known_error": "Its classing of a given order agreed with a second analysis for all 137 antiferromagnets in our tests, so it is as sure as the calculated order and structure."}, "notes": ["The remaining notes are on the crystal's structure and ground state.", "r²SCAN puts the magnetic metals Cr, Fe and Co too low in energy beside many of their compounds, so one that has been made can seem unstable, most of all where that element is among its competing phases.", "r²SCAN can give a metal moments that are too large, or that the real one lacks, and can choose the wrong order."], "structure": {"cell": {"a": 4.021, "c": 39.486}, "sites": [["Fe", "3a", 0, 0, 0], ["Fe", "6c", 0, 0, 0.2506], ["Co", "6c", 0, 0, 0.0622], ["Co", "6c", 0, 0, 0.1872], ["Co", "6c", 0, 0, 0.3125], ["Co", "6c", 0, 0, 0.4372], ["Ga", "3b", 0, 0, 0.5], ["Ga", "6c", 0, 0, 0.1234], ["Ga", "6c", 0, 0, 0.3748]], "relaxed_in": "r²SCAN", "starting_structure": "a guess, made by putting other elements into another crystal's structure, and relaxing or resizing it with learned potentials"}, "values": {"is_altermagnet": false, "largest_spin_moment_within_a_sphere_μB": 3.0}, "ground_state": {"method": "r²SCAN", "program": "dft", "energy_above_hull_meV_per_atom": 7, "magnetic_order": "antiferromagnetic"}, "notes_on_the_results": {"notes": ["In the calculated order, spins are parallel out to 2.50 Å, and opposed in all of the Co2–Co2 pairs at 2.83 Å and in none of the Co1–Co3 pairs at 2.84 Å. An element's sites are numbered as they come in the structure. The real crystal's pattern can be another.", "It isn't an altermagnet, since a translation takes one spin's atoms to the other's, which makes the two spins' bands the same at every k-point. None of the orders that were searched is one."]}}